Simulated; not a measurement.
{"formula": "ZnH4C4O4", "space_group": "C2", "property": "piezoelectric response", "method": {"name": "r²SCAN, from the Berry phases and stresses of strained cells, the Born charges and the vibrations at Γ, at 0 K", "program": "dft", "known_error": "In our tests of r²SCAN on three crystals like wurtzite, d₃₃ was 2 to 20% from the measured one, and a soft crystal's coefficients, or those whose electrons' and atoms' parts largely cancel, can be much further off."}, "notes": ["The H nuclei's zero-point motion is left out, and can change the response greatly where a hydrogen bond is short or a group of atoms turns easily.", "The coefficients are the independent ones of one domain, in Voigt's notation, with x along a and y in the plane of a and b. e is for a held strain, and d for a free crystal. Both change sign in the inverted crystal.", "The remaining notes are on the crystal's structure and ground state.", "The gap in r²SCAN is typically 20 to 30% too narrow, by our tests."], "caution": "Some of these results are doubtful; see the notes after them.", "structure": {"cell": {"a": 7.554, "b": 6.092, "c": 6.262, "beta": 108.68}, "sites": [["Zn", "2a", 0, 0, 0], ["H", "4c", 0.1202, 0.3458, 0.683], ["H", "4c", 0.2057, 0.5069, 0.5085], ["C", "4c", 0.0963, 0.4992, 0.5873], ["C", "4c", 0.1301, 0.681, 0.759], ["O", "4c", 0.0042, 0.808, 0.2503], ["O", "4c", 0.2116, 0.2015, 0.0916]], "relaxed_in": "r²SCAN", "starting_structure": "a measured one from the Crystallography Open Database"}, "values": {"largest_longitudinal_e_C_per_m2": 0.4, "largest_longitudinal_d_pC_per_N": null, "largest_shear_d_pC_per_N": null, "size_of_hydrostatic_d_pC_per_N": 9.3, "largest_longitudinal_g_mV_m_per_N": null, "largest_thickness_coupling_k2_percent": 6.7, "largest_shear_thickness_coupling_k2_percent": 11.9, "largest_clamped_film_e31f_C_per_m2": 0.12, "largest_harvesting_figure_GPa": 0.38, "e_C_per_m2": {"e14": 0.0, "e16": 0.33, "e21": 0.22, "e22": 0.2, "e23": 0.08, "e25": 0.07, "e34": 0.12, "e36": 0.09}, "d_pC_per_N": null, "elastic_constants_GPa": {"C11": 58.9, "C12": 23.9, "C13": 27.5, "C22": 19.3, "C23": 12.5, "C33": 44.4, "C44": 12.2, "C55": 20.4, "C66": 21.6, "C15": 22.3, "C25": 2.9, "C35": 16.0, "C46": 1.1}}, "ground_state": {"method": "r²SCAN", "program": "dft", "energy_above_hull_meV_per_atom": 102, "magnetic_order": "none"}, "notes_on_the_results": {"notes": ["Strain coefficients, for a free crystal, as calculated but too unsure to count: d₁₄ = −1.2, d₁₆ = 15.5, d₂₁ = −6.7, d₂₂ = 19.2, d₂₃ = −3.3, d₂₅ = 10.7, d₃₄ = 9.2 and d₃₆ = 3.5 pC/N.", "The longitudinal e is largest in size along (x, y, z) = (0.73, 0.65, 0.20), at +0.40 C/m². Of that, −0.29 comes from the electrons with the atoms held, and +0.69 from the atoms' shifts.", "A plate's most nearly longitudinal thickness vibration has a coupling k² of up to 6.7%, with the plate's normal along (x, y, z) = (0.57, 0.82, 0.00). Along it, the static permittivity with the cell held is 3.8, and the stiffness against stretching is 44 GPa. A shear thickness vibration's k² is up to 11.9%, with the normal along (x, y, z) = (0.94, 0.00, 0.35). Its motion is along (x, y, z) = (0.00, 1.00, 0.00), with an e of 0.34 C/m² in size and a stiffness at zero field of 21.2 GPa. The static permittivity along that normal is 4.5.", "In a film that its substrate holds in the plane, the transverse coefficient e₃₁,f, which is the charge on its faces for a stretch in the plane, is up to 0.12 C/m² in size, with the film's normal along (x, y, z) = (0.65, 0.65, 0.41). With that normal, e₃₁,f is −0.12 C/m² for a stretch along (x, y, z) = (0.76, −0.53, −0.37), against −0.02 for one across that. Of the −0.12, +0.14 comes from the electrons with the atoms held, and −0.26 from the atoms' shifts. The harvesting figure e₃₁,f²/ε is up to 0.38 GPa, with the normal along (x, y, z) = (0.46, 0.36, 0.81), where e₃₁,f is 0.11 C/m² in size and the film's relative permittivity is 3.9.", "The strain coefficients d are too unsure to count one by one, since together they would change by more than a quarter with C₁₁, C₂₂, … C₆₆ each 1 GPa stiffer and the vibrations stiffer by their likely error. Most of that change comes from the elastic constants. So stiffened, the largest longitudinal d would be 13.1 pC/N, a plate's largest voltage coefficient g would be 406 mV m/N and the largest shear coefficient would be 14.7 pC/N. The hydrostatic coefficient, which is the polarisation that an equal pressure on all sides gives, is less sensitive, and is 9.3 pC/N in size. The least principal strain coefficient for a field along the polar axis is too unsure to count as a result, since a small error in the forces would change it by more than a quarter.", "Those oversensitive figures came out as follows: the largest longitudinal d 19.2 pC/N, a plate's largest g 579.0 mV m/N, the largest shear coefficient 21.2 pC/N and the least principal strain coefficient −10.6 pC/N."]}, "run_times": {"this_property": ["r²SCAN DFPT Γ-point phonons, permittivity and Born charges with their ground state (13 atoms, 75 k-points, further k-points of its own for the field's response): 31 s on 16 vCPUs (Intel Xeon).", "r²SCAN single point with Berry-phase polarisation, 9 runs (13 atoms, 100 k-points): 13 to 21 s each on 4 vCPUs (Intel Xeon), summing to 2.5 min.", "Together these used 18 vCPU-minutes."]}}